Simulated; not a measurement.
{"film": "amorphous In–Ga oxide (In:Ga = 1:5)", "defect": "an oxygen vacancy", "series": "Oxygen vacancies in amorphous In–Ga oxide (In:Ga = 1:5), from site to site", "method": "Plane-wave PAW DFT in our DFT code, at the one k-point (¼, ¼, ¼) and at the film's own fixed lattice. r²SCAN found the structures, with the middle of a smooth cutoff at 330 eV in the searches and then at 540 eV. HSE06, DD-PBE0 and HISS are single points at those structures, at 510 eV. DD-PBE0 has 1/ε∞ = 0.298 of exact exchange, by the film's calculated ε∞, and HISS is a double range-separated hybrid. An even number of electrons was relaxed without spin, and then tested for a lower magnetic state in r²SCAN, but in the hybrids only at saddles with a narrow gap. \"HSE06, relaxed\" is no single point, but has each structure converged again in HSE06. At each charge DFT relaxed starting structures about the site, and for a full shell that stayed there a learned potential proposed more. The lowest form at the site was taken, which needn't be the lowest in the cell. Where hops were searched, it then settled, step by step, into any lower minimum that it reaches with its electrons kept, either over less than 0.2 eV or, if that minimum is no hop away, by a way no higher than its lowest hop. Values are for the settled form unless they say otherwise. A vacancy lies at that O site of the perfect film which is left over when all O are matched to those by the least movement, so it can move while trapped electrons stay on some of the same metals. An ionised one often settles at another site, and its main level then includes that move. Annealing, which wasn't done, would let an ionised one find lower sites and the glass close up further about it, and so raise its levels. A formation energy has the Fermi level at the conduction edge, counts O from ½O₂ and H from ½H₂ at rest, and has Kumagai and Oba's correction for a charge's images. A level (q/q′) is the Fermi level at which those charges tie. Levels are counted from the same method's conduction edge in the perfect cell, with its atoms at rest, so a negative one is in the gap and a positive one in the band. That edge is at Γ, from a 2×2×2 mesh. Electrons that spread over more than a quarter of the atoms are the band's, and give no value. Atoms' shares and charges, lengths and harmonic wavenumbers are r²SCAN's. A free energy adds the ideal gas and three modes for each atom that comes or goes, and no other change in the film's vibrations or edges. To see whether the glass itself had relaxed, each full shell's form was undone, with any missing O put back in the best of up to 25 holes. A form one hop away wasn't, and may include such a gain. It's the end of one of the lowest few hops, and others may end lower. In, Ga and Zn count as bonded to O within 2.65, 2.35 and 2.5 Å, and to H within 2.45, 2.2 and 2.25. A bond to O is broken or made if it passes that by 0.15 Å on both sides. Coordinates are in Å from the O, the vacant site, the H or the middle of two H.", "film's_making": "The film is modelled by 8 cubic, periodic and stoichiometric cells of 180 atoms, with no surface and no hydrogen of their own. A learned potential cooled each from a melt, at 10 K/ps from 1,900 to 700 K, at no pressure. r²SCAN relaxed the cells to zero pressure, though a cube keeps a shear stress of about 1 GPa, and aged them: it put a vacancy (neutral, and +2) or a proton at each O, or a hydride beside each metal atom, relaxed, undid that and relaxed again, and kept any form that was over 0.04 eV lower with no O–O or metal–metal bond. A wider search can still find lower ones. A sputtered or ALD film isn't made so, and its structure may differ.", "known_errors": "At 34 sites r²SCAN's search was repeated with twice the effort and another seed. Of their 60 forms, 49 kept their energy within 0.05 eV. Seven came out lower, by up to 0.4 eV (about 30% of r²SCAN's gap), and four higher, by up to 0.75. Forms in five compositions were relaxed again in cells eight times as large, in r²SCAN at the lower cutoff and with no new search. Some bare vacancies then gave their electrons to the band, and fell by 0.4 to 1.5 eV (30% of r²SCAN's gap or more), so the small cell can hold forms that a film wouldn't. They were all three neutral ones whose filled level lay within 0.3 eV of the conduction edge, three of 13 from there to 0.7, and seven of nine at +1 within 0.6, but none of 13 deeper forms. With electrons kept at the defect, 39 levels moved by 0.05 eV (root mean square; 4% of that gap), and 81 formation energies by 0.06, but 20 others, in which more than five atoms move over 0.5 Å, by 0.18 (15%). At the same structures, 16 r²SCAN levels differed in VASP by 0.04 eV, and 40 formation energies by 0.07 (root mean squares; 3 and 5% of the gap). From each method's conduction edge, 29 levels lay on average 0.57 eV higher in r²SCAN than in the RPA with G₀W₀'s edge, and 0.40 higher in HSE06 (19 and 14% of G₀W₀'s gap). DD-PBE0's and HISS's differed from the RPA's by 2 and 5% of it (root mean squares), though their gaps are 17% wider. Where the ionised vacancy barely stays at its site, how far it settles depends on the search. ", "lab_check": "We found no measured thermodynamic level or formation energy of this defect in an amorphous film, so those and their trends with composition are unchecked. In crystalline ZnO, each method makes the vacancy deep, with no stable +1 charge, as is observed. Its filled level's depth there was 32% (1.0 eV) less than its absorption peak's energy in HSE06, which misses our bar of 0.8 eV, and 9 to 11% less in DD-PBE0 and HISS. With no bar set, 53 neutral vacancies' filled levels in amorphous InGaZnO₄ were compared with the mean optical depths of states in two sorts of transistor, which were put down to vacancies only by comparison with DFT. On average HSE06's were 17 and 31% too shallow, DD-PBE0's 36 and 13% too deep, and HISS's within 15%. HSE06's gap of amorphous InGaZnO₄ is 21% under measured ones, and DD-PBE0's and HISS's are 8 to 9% over.", "cell": {"atoms": "In12 Ga60 O108", "side_Å": 13.06, "film's_density_g/cm³": 5.5}, "site": "cell 3, site 161 (Ga3), an O that was chosen at random, apart from its cell's others, but its defect then led to a lower form of the cell, in which it needn't be a typical one", "that_O_in_the_perfect_film": {"its_metals_(and_how_many_O_each_has)": "Ga at 1.86 Å (4 O), Ga at 1.91 Å (5 O), Ga at 1.99 Å (5 O)", "Bader_charge_e": -1.32, "electron's_potential_energy_over_the_mean_at_O_eV": -0.04, "atoms_within_3.5_Å_xyz": "O 0.00 0.00 0.00; Ga -0.67 1.09 1.35; Ga 1.42 -1.24 0.34; Ga -0.82 -1.04 -1.49; O 0.37 -2.35 -0.83; O 0.80 1.06 2.47; O -0.46 2.81 0.72; O 0.32 2.06 -2.12; O -2.08 0.21 -2.14; O 0.50 -0.79 -2.98; Ga 0.87 2.97 -0.56; O 1.28 -2.16 1.99; O 2.74 -1.35 -1.04; O -1.72 -2.11 1.77; O 2.95 -0.33 1.43; O -2.43 -1.99 -1.03; O -1.75 0.54 2.77; Ga -1.56 1.95 -2.32"}, "cell's_gap_eV": {"r²SCAN": 2.27, "HSE06": 3.39, "DD-PBE0": 4.58, "HISS": 4.39, "HSE06, relaxed": 3.43}, "calculated_static_permittivity_in_the_correction": 11.8, "charges": [{"charge": "+2", "starting_structures": "28, of which 5 went to another place or bonding", "has_settled_at_another_O_site": {"its_metals_(and_how_many_O_each_has)": "Ga at 1.89 Å (5 O), Ga at 1.93 Å (5 O), In at 2.05 Å (5 O)", "Bader_charge_e": -1.33, "electron's_potential_energy_over_the_mean_at_O_eV": 0.41}, "from_the_chosen_site_Å": 2.52, "film's_change": {"furthest_move": "O by 2.23 Å", "move_over_0.5_Å": "8 O and 4 Ga", "bonds_broken": "1 In–O and 8 Ga–O", "bonds_made": "3 In–O and 6 Ga–O"}, "atoms_within_3.5_Å_xyz": "O -1.65 -0.38 -0.84; In 0.06 -1.81 -0.67; Ga -1.14 1.38 -0.92; O -0.66 2.04 0.72; O 2.17 0.92 -0.09; O -0.93 -1.95 1.13; Ga 1.13 1.90 1.32; Ga 1.78 0.60 -1.88; O 0.20 1.49 -2.21; O 0.89 0.28 2.66; O 1.25 -1.14 -2.37; O 2.16 -1.95 -0.12; In -2.94 -1.06 0.92; O -2.27 0.33 2.41; Ga -0.77 -0.26 3.30", "of_which_the_images'_correction_in_r²SCAN_eV": 0.35}, {"charge": "+1", "starting_structures": "7, of which 2 gave electrons to the conduction band", "trapped_electrons": {"of_the_highest_filled_level": "Ga with 3 O has 44% (and gains 0.56 e)"}, "film's_change": {"furthest_move": "Ga by 0.85 Å", "move_over_0.5_Å": "2 Ga", "bonds_broken": "2 Ga–O", "bonds_made": "1 In–O and 3 Ga–O"}, "trapped_electrons'_Kohn–Sham_level_eV": {"r²SCAN": -0.65, "HSE06": -1.15, "DD-PBE0": -2.18, "HISS": -1.74, "HSE06, relaxed": -1.27}, "of_which_the_images'_correction_in_r²SCAN_eV": 0.09}, {"charge": "0", "starting_structures": "34, of which 2 gave electrons to the conduction band", "trapped_electrons": {"of_the_highest_filled_level": "Ga with 3 O has 22% (and gains 0.69 e), Ga with 3 O has 19% (and gains 0.56 e)", "closest_of_those_metals": "Ga–Ga at 2.59 Å, against 3.28 in the perfect film"}, "film's_change": {"furthest_move": "Ga by 0.76 Å", "move_over_0.5_Å": "2 Ga", "bonds_broken": "1 Ga–O", "bonds_made": "2 Ga–O"}, "atoms_within_3.5_Å_xyz": "Ga 0.93 -1.05 0.21; Ga -0.47 0.88 1.23; O 0.03 -2.26 -0.93; Ga -1.17 -1.41 -2.07; O -0.46 2.66 0.64; O 0.86 1.14 2.52; O 0.34 2.03 -2.10; O -2.12 0.18 -2.06; O 2.50 -1.33 -0.95; O 1.23 -2.02 1.87; Ga 0.89 2.99 -0.56; O -1.72 -2.09 1.70; O -1.70 0.52 2.66; O 0.46 -0.78 -3.10; Ga -1.55 1.90 -2.29", "trapped_electrons'_Kohn–Sham_level_eV": {"r²SCAN": -1.63, "HSE06": -2.36, "DD-PBE0": -3.43, "HISS": -3.04, "HSE06, relaxed": -2.37}}], "notes": ["Adding this defect and undoing it lowered the cell by 0.80 eV in r²SCAN, so the search began again from the lower cell, in which the chosen O may have moved, and all values are counted from that."], "note_on_the_runs": "A run of rough relaxations has up to four, with the time of all and the steps of the longest.", "run_times": ["rough r²SCAN relaxations of a search, in our DFT code, 92 runs (179 to 180 atoms): 72 to 1,941 s each on 4 vCPUs (AMD EPYC, Intel Xeon).", "relaxations with a learned potential, and not DFT, 6 runs (179 atoms): 5 to 7 s each on one shared H100.", "r²SCAN relaxation and single point, in our DFT code, 5 runs (179 to 180 atoms): 192 to 543 s each on 8 vCPUs (AMD EPYC, Intel Xeon).", "rough r²SCAN relaxations of a search, in our DFT code, 14 runs (179 to 180 atoms): 11 to 27 s each on one H100.", "single points in HSE06, DD-PBE0, HISS, with the search for lower states, in our DFT code, 5 runs (179 to 180 atoms): 39 to 76 s each on one H100.", "HSE06 relaxation and single point, in our DFT code, 5 runs (179 to 180 atoms): 22 to 36 s each on one H100.", "r²SCAN relaxation and single point, in our DFT code, 3 runs (179 atoms): 12 to 15 s each on one H100.", "the molecule O₂ in each method, in our DFT code (2 atoms): 52 s on one H200.", "r²SCAN force constants by finite differences, in our DFT code (180 atoms): 461 s on 8 vCPUs (AMD EPYC 9755).", "single points in r²SCAN, HSE06, DD-PBE0, HISS, with the search for lower states, in our DFT code (180 atoms): 129 s on one H100.", "single points in HSE06, with the search for lower states, in our DFT code (180 atoms): 39 s on one H100."]}